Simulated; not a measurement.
{"formula": "Ca3Ni4Ga4", "space_group": "I-43m", "property": "phonon-limited electrical resistivity", "method": {"name": "Harmonic phonons and their coupling to the electrons by linear response in r²SCAN, without spin–orbit coupling, and then the Boltzmann equation, whose result our own script scales to the converged plasma energy", "program": "dft", "known_error": "In our tests it gave 0.35 to 1.6 times the measured resistivities of 37 compounds, and typically 0.85 times."}, "notes": ["The mesh of phonons stands for a supercell 13 Å wide. The electrons' smearing of 0.4 eV, with which the phonons were calculated, can hide a weak charge-density wave. For the sums over the Fermi surface, the phonons and their coupling were interpolated onto a much denser mesh.", "In our tests on 20 superconductors, λ in r²SCAN was typically 1.5 times the value inferred from experiment."], "values": {"resistivity_300K_microohm_cm": 35, "resistivity_rise_300K_percent_per_K": 0.36, "resistivity_77K_microohm_cm": 5.4, "resistivity_of_8nm_wire_along_best_of_three_axes_300K_microohm_cm": null, "current_weighted_mean_free_path_300K_nm": 6.9, "drude_lifetime_300K_fs": 16, "electronic_thermal_conductivity_by_wiedemann_franz_300K_W_per_m_K": 21, "plasma_energy_eV": 2.9, "root_mean_square_fermi_speed_1e6_m_per_s": 0.38, "states_of_both_spins_at_fermi_level_per_eV_per_atom": 0.4, "electron_phonon_coupling_lambda": 0.26, "transport_electron_phonon_coupling": 0.27, "phonon_energy_below_which_half_of_the_transport_coupling_lies_meV": 16, "phonon_energy_below_which_half_of_the_resistivity_at_77K_lies_meV": 14}, "structure": {"cell": {"a": 7.327}, "sites": [["Ca", "6b", 0, 0.5, 0.5], ["Ni", "8c", 0.1227, 0.1227, 0.1227], ["Ga", "8c", 0.3054, 0.3054, 0.3054]], "relaxed_in": "r²SCAN", "starting_structure": "a calculated one from the Materials Project"}, "ground_state": {"method": "r²SCAN", "program": "dft", "energy_above_hull_meV_per_atom": 0, "magnetic_order": "none"}, "notes_on_the_results": {"notes": ["In μΩ cm, the resistivity is 1207 times the transport coupling, λ_tr, over the square of the plasma energy in eV, times 0.96 for how fully 300 K excites the phonons, and times 0.96 for the rest: the current favours the states that scatter least, and the bands change within kT of the Fermi level. The rise with temperature and the value at 77 K are by Ziman's formula, which at 77 K lay 10 to 80% above the full Boltzmann equation in our tests.", "A square wire 8 nm wide along an edge of the cubic cell would have 54.5 μΩ cm, if its walls scatter every electron diffusely. That isn't converged, so it isn't among the values.", "The mean free path isn't scaled to the converged plasma energy, and its convergence with the mesh for the Fermi surface wasn't checked. With an eighth of the points on the mesh for the Fermi surface, the resistivity comes out 10% lower, and the wire's differs by 25%. That is usually mostly the coarser mesh's own error, and no error bar. The full mesh's density of states is within 3% of the converged one. The phonons' own mesh wasn't refined."]}, "run_times": {"this_property": ["r²SCAN single point, 2 runs (11 atoms): 8 s (4×4×4 k-mesh) and 17 s (8×8×8 k-mesh) on 4 vCPUs (AMD EPYC).", "r²SCAN relaxation (11 atoms, 6×6×6 k-mesh, 2 steps): 11 s on 4 vCPUs (AMD EPYC).", "r²SCAN DFPT electron–phonon coupling with its ground state, Boltzmann resistivity and Eliashberg equations (11 atoms, 6×6×6 k-mesh, 2×2×2 q-mesh, 14×14×14 fine k- and q-mesh): 49 min on 60 vCPUs (Intel Xeon).", "Together these used 49 vCPU-hours."]}}